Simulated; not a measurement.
{"formula": "Y2MgTe4", "space_group": "C2/m", "property": "orbital make-up of the electronic states", "method": {"name": "r²SCAN+rVV10, with Löwdin's projections of the states", "program": "our DFT code", "known_error": "In our tests on 61 crystals, our DFT code and VASP agreed within 0.05 eV on a centre and 1 point on a share nine times in ten, but another choice of orbitals often changes a share by 10 to 60% of itself, and typically moves a centre by 0.1 eV, or by 0.3 for an early metal's d and 0.7 for a metal's p."}, "notes": ["Our DFT code projects the states on free atoms' orbitals, made orthogonal by Löwdin's method, and our own script averages over energy, so counts and shares are approximate.", "A shell's centre is the mean energy of the middle 80% of its filled states, over all its element's atoms, and its marks are the means around their 10% and 90% points. Its count includes its share of the bonds, so a formally empty shell has one too.", "Energies are from the valence-band top, and states are counted down to −17 eV. A shell may have gaps between its marks, so its centre is a mean and needn't be a level. Weight in a distant band can pull a mark far out, and the centre too.", "The shares of the highest filled and the lowest empty state are means over any states that are degenerate with them. Those within 0.3 eV can differ, since a flatter band nearby can outweigh that state.", "The rest of the states lies in shells that aren't named, such as most elements' outer s, or in no orbital, as between the atoms. Most metals' empty p shells aren't projected on, so their neighbours' counts and shares take in part of that weight.", "The d shell of Y is wide enough to take in part of the neighbours' states, so its weight in the filled states can be too high.", "These states are calculated without spin–orbit coupling, which would split Te 5p.", "The remaining notes are on the crystal's structure and ground state.", "The gap in r²SCAN+rVV10 is typically 20 to 30% too narrow, by our tests.", "With spin–orbit coupling a gap in r²SCAN+rVV10 is usually too narrow, so it needn't be nearer the real one than the gap without."], "values": {"filled_shells": {"Y 4d": {"electrons_per_atom": 1.9, "centre_eV": null, "lower_mark_eV": null, "upper_mark_eV": -1.1}, "Te 5s": {"electrons_per_atom": 1.8, "centre_eV": -10.51, "lower_mark_eV": -11.0, "upper_mark_eV": -9.3}, "Te 5p": {"electrons_per_atom": 4.8, "centre_eV": -2.06, "lower_mark_eV": -3.7, "upper_mark_eV": -0.8}}, "shares_within_0.3_eV_of_the_valence_band_top_percent": {"Te 5p": 93, "Y 4d": 5, "the rest": 2}, "shares_within_0.3_eV_of_the_conduction_band_bottom_percent": {"Y 4d": 76, "Te 5p": 11, "Te 5s": 1, "the rest": 12}, "shares_of_the_highest_filled_state_percent": {"Te 5p": 95, "Y 4d": 3, "the rest": 2}, "shares_of_the_lowest_empty_state_percent": {"Y 4d": 71, "Te 5p": 12, "Te 5s": 2, "the rest": 15}}, "structure": {"cell": {"a": 15.713, "b": 4.3, "c": 7.508, "beta": 118.04}, "sites": [["Y", "4i", 0.2622, 0, 0.2751], ["Mg", "2a", 0, 0, 0], ["Te", "4i", 0.1145, 0, 0.4374], ["Te", "4i", 0.3733, 0, 0.0292]], "relaxed_in": "r²SCAN+rVV10", "starting_structure": "a calculated one from the Alexandria database"}, "ground_state": {"method": "r²SCAN+rVV10", "program": "our DFT code", "energy_above_hull_meV_per_atom": 14, "magnetic_order": "none"}, "notes_on_the_results": {"notes": ["Part of Y 4d lies far down, among the s bands, which pull its lower mark down to −8.9 eV, and can pull its centre too, which comes out at −2.63 eV, so neither is given as a value."]}, "run_times": {"this_property": ["Our DFT code, r²SCAN+rVV10 single point with density of states (7 atoms, 144 k-points, 1,764-point k-mesh for the density of states): 24 s on 16 vCPUs (AMD EPYC)."]}}